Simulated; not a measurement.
{"formula": "BaRh2B2", "space_group": "Fddd", "property": "relaxed structure and formation energy", "method": {"name": "r²SCAN", "program": "dft", "known_error": "On alloys and other crystals with few anions or none in our tests, it missed measured formation enthalpies by 0.05 eV per atom and volumes by 1.5% on average. Its competing phases and elements may have used any of our builds. Put on one zero, their energies agreed within 0.13 meV per atom in nine of ten, but about one magnetic run in fifty ended in another state."}, "notes": ["A learned potential took the relaxation's first steps, and DFT finished it. No distortion of lower symmetry was looked for, except any that an order of spins or orbitals brings, so the crystal may be unstable against one.", "The hull is built from a list of measured and predicted phases of these elements, in the same method. Most of those were relaxed by a learned potential and then loosely by DFT, which in a few left the potential's cell as it was.", "In our tests the cohesive energies of 22 transition metals missed by 0.4 eV per atom on average, and a compound carries its elements' errors in proportion.", "The states at the Fermi level are averaged over about 0.1 eV.", "The formation energy is relative to bcc Ba, fcc Rh and α-rhombohedral B."], "structure": {"origin_choice": 2, "cell": {"a": 6.208, "b": 9.519, "c": 10.827}, "sites": [["Ba", "8a", 0.125, 0.125, 0.125], ["Rh", "16g", 0.125, 0.125, 0.4938], ["B", "16f", 0.125, 0.4586, 0.125]], "relaxed_in": "r²SCAN", "before_relaxation": {"source": "a calculated one from the Open Quantum Materials Database", "space_group": "Fddd", "origin_choice": 2, "cell": {"a": 6.256, "b": 9.585, "c": 10.862}, "sites": [["Ba", "8a", 0.125, 0.125, 0.125], ["Rh", "16g", 0.125, 0.125, 0.4937], ["B", "16f", 0.125, 0.4576, 0.125]]}}, "values": {"formation_energy_eV_per_atom": -0.533, "energy_above_hull_meV_per_atom": 47, "cohesive_energy_eV_per_atom": 5.59, "band_gap_eV": 0.0, "states_at_fermi_level_per_eV_per_atom": 0.23, "unenhanced_sommerfeld_coefficient_mJ_per_K2_per_mol_of_atoms": 0.55, "density_g_per_cm3": 7.57, "volume_Å3_per_atom": 16.0, "magnetic_order": "none", "dimensions_of_bonding": 3, "is_polar": false, "nearest_neighbours_Å": {"Rh–B": 2.13, "Ba–Rh": 3.12}, "neighbours": {"Ba": "8 Rh (4 at 3.12 and 4 at 3.41 Å), 10 B (2 at 3.18, 4 at 3.22 and 4 at 3.49 Å) and 4 Ba at 3.92 Å", "Rh": "4 B (2 at 2.13 and 2 at 2.17 Å), 3 Rh at 2.84 Å and 4 Ba (2 at 3.12 and 2 at 3.41 Å)", "B": "4 Rh (2 at 2.13 and 2 at 2.17 Å) and 5 Ba (1 at 3.18, 2 at 3.22 and 2 at 3.49 Å)"}, "lowest_mixture_of_other_formulas": [{"formula": "Ba2Rh5B4", "space_group": "Fmmm", "share_of_atoms": 0.489, "formation_energy_eV_per_atom": -0.535, "structure_is_by_analogy": true}, {"formula": "Ba7Rh12B12", "space_group": "R-3m", "share_of_atoms": 0.459, "formation_energy_eV_per_atom": -0.54, "structure_is_by_analogy": true}, {"formula": "BaB6", "space_group": "Pm-3m", "share_of_atoms": 0.052, "formation_energy_eV_per_atom": -0.503, "structure_is_from": "the Materials Project"}], "energy_above_that_mixture_meV_per_atom": 2}, "measured": ["Measured on BaB2Rh2 (I4/mmm): volume 17.24 Å³/atom (diffraction)."], "notes_on_the_results": {"notes": ["The crystal lies 47 meV per atom above another structure of this formula, a measured one (COD 7209430) in space group I4/mmm. That structure has a formation energy of −0.580 eV per atom and 17.5 Å³ per atom, and is listed with 5 atoms in its primitive cell. On its own mesh of k-points, that structure's gap is zero in r²SCAN.", "The relaxed crystal is itself among the listed phases, one built by analogy with a form of SrRh₂B₂.", "No lower state came from starting with parallel spins.", "It has no gap, as the valence and conduction bands overlap, by at least 0.35 eV."]}, "run_times": {"relaxation_and_ground_state": ["The learned potential PET-MAD, first guess at the structure, which DFT may not use (10 atoms): 10 s on 4 vCPUs (Intel Xeon).", "r²SCAN single point, 5 runs (10 atoms): from 9 s (6×6×6 k-mesh, light settings) to 18 s (576 k-points) on 4 vCPUs (AMD EPYC), summing to 65 s.", "r²SCAN relaxation (10 atoms, 256 k-points, 6 steps): 11 s on 16 vCPUs (AMD EPYC).", "r²SCAN single point with band energies, 2 runs (10 atoms, 256 k-points): 13 s (bands at 230 k-points) and 20 s (bands at 848 k-points) on 16 vCPUs (AMD EPYC).", "r²SCAN single point with band energies, 2 runs (10 atoms, 256 k-points): 12 s (bands at 7 k-points) and 14 s (bands at 44 k-points) on 4 vCPUs (AMD EPYC).", "Together these used 18 vCPU-minutes."]}}